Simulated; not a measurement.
{"formula": "Ba2ZrS4", "space_group": "I4/mmm", "property": "an insulator's gap by self-consistent GW, the same whatever the starting functional", "method": {"name": "QSGW, starting from the crystal as relaxed in r²SCAN+rVV10", "program": "VASP 6.6.1; our DFT code", "as_run": ["QSGW, by VASP on top of our DFT code's G₀W₀, on the structure that r²SCAN+rVV10 relaxed in our DFT code, without spin–orbit coupling or phonons. Starting from HSE06, the levels and orbitals are iterated in both G and the screening."], "by_quantity": ["band gap, least direct gap: QSGW"], "in_general": "Quasiparticle self-consistent GW iterates the levels and orbitals until they reproduce themselves, so it doesn't depend on the starting functional. Its screening lacks the attraction between electrons and holes and is too weak, so its gaps were 0.55 eV wider than measured ones on average over 154 crystals (Großmann and colleagues, 2025). Spin–orbit coupling and phonons, which both narrow gaps, are left out. Our DFT code calculates the first step and VASP the further cycles. Our own scripts extrapolate the first step in plane waves and k-points, add the cycles' change, corrected for their coarse mesh, and interpolate onto denser bands."}, "notes": ["QSGW, by VASP on top of our DFT code's G₀W₀, on the structure that r²SCAN+rVV10 relaxed in our DFT code, without spin–orbit coupling or phonons. Starting from HSE06, the levels and orbitals are iterated in both G and the screening."], "values": {"band_gap_by_QSGW_in_eV": 2.04, "least_direct_gap_by_QSGW_in_eV": 2.27}, "structure": {"cell": {"a": 4.959, "c": 15.761}, "sites": [["Ba", "4e", 0, 0, 0.3582], ["Zr", "2a", 0, 0, 0], ["S", "4c", 0, 0.5, 0], ["S", "4e", 0, 0, 0.1636]], "relaxed_in": "r²SCAN+rVV10", "starting_structure": "a calculated one from the Materials Project"}, "notes_on_the_results": {"notes": ["Band gap by QSGW: 2.04 eV, indirect, from the zone-boundary point k = (0.5, 0.5, 0) to Γ. The least direct gap is 2.27 eV, at Γ. Here k is in the reciprocal axes of the conventional cell.", "Between the two edge states HSE06 gives a gap of 1.35 eV, one step of GW from it gives 1.87 and QSGW gives 2.04."], "on_the_method": {"caveats": ["The numerical error is about ±0.09 eV, its largest part from the first step's extrapolations."], "uncertainty_of_the_calculation": {"band gap": "0.09 eV"}}}, "run_times": {"this_calculation": ["Our DFT code, G₀W₀@HSE06 quasiparticle energies with their ground state (7 atoms, 32 k-points, 468 bands, 100 eV screening cutoff): 44 s on 4 vCPUs (AMD EPYC).", "Our DFT code, G₀W₀@HSE06 quasiparticle energies with their ground state (7 atoms, 75 k-points, 468 bands, 100 eV screening cutoff): 54 s on 16 vCPUs (Intel Xeon).", "Our DFT code, G₀W₀@r²SCAN quasiparticle energies with their ground state, 3 runs (7 atoms, 16 k-points): from 18 s (468 bands, 100 eV screening cutoff) to 72 s (961 bands, 165 eV screening cutoff) on 4 vCPUs (Intel Xeon), summing to 2.0 min.", "Our DFT code, G₀W₀@r²SCAN quasiparticle energies with their ground state (7 atoms, 16 k-points, 1,873 bands, 260 eV screening cutoff): 59 s on 16 vCPUs (Intel Xeon).", "Our DFT code, r²SCAN+rVV10 single point with band energies (7 atoms, 147 k-points, bands at 13 k-points): 8 s on 4 vCPUs (Intel Xeon)."]}}